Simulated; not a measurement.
{"series": "On surfaces of GaF₃, a metal atom takes 1 CH₃ in exchange for the surface's halide", "what_changes": "the face or the site", "about": "These values are gathered from the members' own records, and the series may have further members that aren't given here. A pair of members is compared in the methods that have both. The methods disagree on it if two put it in opposite orders, each by more than any stated margin, and it's otherwise too close to tell if one is within that margin. Signs are counted likewise. A percentage is null where the mean size is within the margin. Agreement between methods doesn't show that they're right.", "quantities": [{"quantity": "the energy to take up the last ligand from its acid, in eV", "methods_and_checks": ["A model of a step in thermal atomic layer etching. Materials and reagents are varied systematically, so this pair needn't be a known or workable etch. Each value is the energy of its equation's right side less the left, so a large positive one is a very unfavourable step. What isn't in square brackets is a gas. Each gas is the one written molecule, though some would condense or form dimers, as those of Al and Ga do strongly. Plane-wave PAW DFT, with no zero-point terms. Learned potentials proposed the structures, r²SCAN+rVV10 converged them, and any other method is a single point on those. RPBE has no dispersion term, so can put a state that dispersion binds, as it does a large adsorbed molecule, far too high. This sort missed our check against the temperatures at which chlorosilanes and TiCl₄ begin to etch fluoride powders, which tests only an order. Over 17 cases, the energy of an atom's whole removal from one flat face in r²SCAN+rVV10 put 28 of 38 like pairs (74%) in the measured order, where the mark was 75% and chance gives 50%. Those cases rest on seven slabs, and no other ligand or sort of surface was tested. With two or more ligands on the atom, one search alone can miss a far lower form. "], "members": [{"member": "GaF₃(01-12) at its fivefold site", "note": "[surface] + CH₄ → [Ga with 1 CH₃] + HF. By a learned potential, the surface with 1 CH₃ on its Ga atom and 1 F fewer is metastable by about 0.9 eV.", "r²SCAN+rVV10": 1.58, "HSE06-D3(BJ)": 1.54, "rev-vdW-DF2": 1.39, "RPBE": 1.68, "ωB97M-V": 1.49}, {"member": "GaF₃(01-12) at its sixfold site", "note": "[surface] + CH₄ → [Ga with 1 CH₃] + HF. By a learned potential, the surface with 1 CH₃ on its Ga atom and 1 F fewer is metastable by about 0.5 eV.", "r²SCAN+rVV10": 0.88, "HSE06-D3(BJ)": 0.73, "rev-vdW-DF2": 0.67, "RPBE": 0.8, "ωB97M-V": 0.78}, {"member": "GaF₃(01-12) with one added GaF₃ unit", "note": "[surface] + CH₄ → [Ga with 1 CH₃] + HF.", "r²SCAN+rVV10": 0.56, "HSE06-D3(BJ)": 0.4, "rev-vdW-DF2": 0.36, "ωB97M-V": 0.45}, {"member": "amorphous GaF₃", "note": "[surface] + CH₄ → [Ga with 1 CH₃] + HF. Its own record lists a doubt.", "r²SCAN+rVV10": 0.43, "HSE06-D3(BJ)": 0.29, "rev-vdW-DF2": 0.26, "RPBE": 0.31, "ωB97M-V": 0.33}]}, {"quantity": "the energy for the atom to leave with its ligands, in eV", "methods_and_checks": ["A model of a step in thermal atomic layer etching. Materials and reagents are varied systematically, so this pair needn't be a known or workable etch. Each value is the energy of its equation's right side less the left, so a large positive one is a very unfavourable step. What isn't in square brackets is a gas. Each gas is the one written molecule, though some would condense or form dimers, as those of Al and Ga do strongly. Plane-wave PAW DFT, with no zero-point terms. Learned potentials proposed the structures, r²SCAN+rVV10 converged them, and any other method is a single point on those. RPBE has no dispersion term, so can put a state that dispersion binds, as it does a large adsorbed molecule, far too high. This sort missed our check against the temperatures at which chlorosilanes and TiCl₄ begin to etch fluoride powders, which tests only an order. Over 17 cases, the energy of an atom's whole removal from one flat face in r²SCAN+rVV10 put 28 of 38 like pairs (74%) in the measured order, where the mark was 75% and chance gives 50%. Those cases rest on seven slabs, and no other ligand or sort of surface was tested. With two or more ligands on the atom, one search alone can miss a far lower form. "], "members": [{"member": "GaF₃(01-12) at its fivefold site", "note": "[Ga with 1 CH₃] → [vacancy] + GaF₂(CH₃). By a learned potential, the surface with 1 CH₃ on its Ga atom and 1 F fewer is metastable by about 0.9 eV. In r²SCAN+rVV10 the vacancy can heal by 1.1 eV.", "r²SCAN+rVV10": 3.73, "HSE06-D3(BJ)": 3.14, "rev-vdW-DF2": 2.81, "RPBE": 1.1, "ωB97M-V": 3.54}, {"member": "GaF₃(01-12) at its sixfold site", "note": "[Ga with 1 CH₃] → [vacancy] + GaF₂(CH₃). By a learned potential, the surface with 1 CH₃ on its Ga atom and 1 F fewer is metastable by about 0.5 eV. In r²SCAN+rVV10 the vacancy can heal by 1.0 eV.", "r²SCAN+rVV10": 4.34, "HSE06-D3(BJ)": 3.83, "rev-vdW-DF2": 3.42, "RPBE": 1.76, "ωB97M-V": 4.09}, {"member": "GaF₃(01-12) with one added GaF₃ unit", "note": "[Ga with 1 CH₃] → [vacancy] + GaF₂(CH₃).", "r²SCAN+rVV10": 3.0, "HSE06-D3(BJ)": 2.54, "rev-vdW-DF2": 2.26, "RPBE": 1.08, "ωB97M-V": 2.84}, {"member": "amorphous GaF₃", "note": "[Ga with 1 CH₃] → [vacancy] + GaF₂(CH₃). In r²SCAN+rVV10 the vacancy can heal by 0.1 eV. Its own record lists a doubt.", "r²SCAN+rVV10": 3.23, "HSE06-D3(BJ)": 2.95, "rev-vdW-DF2": 2.66, "RPBE": 1.87, "ωB97M-V": 3.14}], "agreement": {"margin": 0.03, "all methods but RPBE": {"on_each_member's_sign": {"agree": 4, "disagree": 0}, "on_each_pair's_order": {"agree": 6, "disagree": 0}}, "all methods": {"on_each_member's_sign": {"agree": 4, "disagree": 0}, "on_each_pair's_order": {"agree": 3, "disagree": 2, "too_close_to_tell": 1}}, "HSE06-D3(BJ) against r²SCAN+rVV10": {"on_each_member's_sign": {"agree": 4, "disagree": 0}, "on_each_pair's_order": {"agree": 6, "disagree": 0}, "mean_difference": -0.46, "mean_absolute_difference_as_percent_of_the_mean_size": 12.9, "mean_absolute_difference_in_changes_between_members_as_percent_of_their_mean_size": 21.7}, "rev-vdW-DF2 against r²SCAN+rVV10": {"on_each_member's_sign": {"agree": 4, "disagree": 0}, "on_each_pair's_order": {"agree": 6, "disagree": 0}, "mean_difference": -0.787, "mean_absolute_difference_as_percent_of_the_mean_size": 22.0, "mean_absolute_difference_in_changes_between_members_as_percent_of_their_mean_size": 27.2}, "ωB97M-V against r²SCAN+rVV10": {"on_each_member's_sign": {"agree": 4, "disagree": 0}, "on_each_pair's_order": {"agree": 6, "disagree": 0}, "mean_difference": -0.172, "mean_absolute_difference_as_percent_of_the_mean_size": 4.8, "mean_absolute_difference_in_changes_between_members_as_percent_of_their_mean_size": 11.3}, "RPBE against r²SCAN+rVV10": {"on_each_member's_sign": {"agree": 4, "disagree": 0}, "on_each_pair's_order": {"agree": 3, "disagree": 2, "too_close_to_tell": 1}, "mean_difference": -2.12, "mean_absolute_difference_as_percent_of_the_mean_size": 59.4, "mean_absolute_difference_in_changes_between_members_as_percent_of_their_mean_size": 98.9}}}, {"quantity": "the energy of the whole removal from this site, in eV", "methods_and_checks": ["A model of a step in thermal atomic layer etching. Materials and reagents are varied systematically, so this pair needn't be a known or workable etch. Each value is the energy of its equation's right side less the left, so a large positive one is a very unfavourable step. What isn't in square brackets is a gas. Each gas is the one written molecule, though some would condense or form dimers, as those of Al and Ga do strongly. Plane-wave PAW DFT, with no zero-point terms. Learned potentials proposed the structures, r²SCAN+rVV10 converged them, and any other method is a single point on those. RPBE has no dispersion term, so can put a state that dispersion binds, as it does a large adsorbed molecule, far too high. This sort missed our check against the temperatures at which chlorosilanes and TiCl₄ begin to etch fluoride powders, which tests only an order. Over 17 cases, the energy of an atom's whole removal from one flat face in r²SCAN+rVV10 put 28 of 38 like pairs (74%) in the measured order, where the mark was 75% and chance gives 50%. Those cases rest on seven slabs, and no other ligand or sort of surface was tested. With two or more ligands on the atom, one search alone can miss a far lower form. "], "members": [{"member": "GaF₃(01-12) at its fivefold site", "note": "[surface] + CH₄ → [vacancy] + GaF₂(CH₃) + HF. In r²SCAN+rVV10 the vacancy can heal by 1.1 eV.", "r²SCAN+rVV10": 5.31, "HSE06-D3(BJ)": 4.69, "rev-vdW-DF2": 4.2, "RPBE": 2.78, "ωB97M-V": 5.03}, {"member": "GaF₃(01-12) at its sixfold site", "note": "[surface] + CH₄ → [vacancy] + GaF₂(CH₃) + HF. In r²SCAN+rVV10 the vacancy can heal by 1.0 eV.", "r²SCAN+rVV10": 5.22, "HSE06-D3(BJ)": 4.56, "rev-vdW-DF2": 4.09, "RPBE": 2.55, "ωB97M-V": 4.87}, {"member": "GaF₃(01-12) with one added GaF₃ unit", "note": "[surface] + CH₄ → [vacancy] + GaF₂(CH₃) + HF.", "r²SCAN+rVV10": 3.55, "HSE06-D3(BJ)": 2.94, "rev-vdW-DF2": 2.62, "RPBE": 1.44, "ωB97M-V": 3.28}, {"member": "amorphous GaF₃", "note": "[surface] + CH₄ → [vacancy] + GaF₂(CH₃) + HF. In r²SCAN+rVV10 the vacancy can heal by 0.1 eV. Its own record lists a doubt.", "r²SCAN+rVV10": 3.66, "HSE06-D3(BJ)": 3.23, "rev-vdW-DF2": 2.92, "RPBE": 2.18, "ωB97M-V": 3.46}], "agreement": {"margin": 0.03, "all methods but RPBE": {"on_each_member's_sign": {"agree": 4, "disagree": 0}, "on_each_pair's_order": {"agree": 6, "disagree": 0}}, "all methods": {"on_each_member's_sign": {"agree": 4, "disagree": 0}, "on_each_pair's_order": {"agree": 6, "disagree": 0}}, "HSE06-D3(BJ) against r²SCAN+rVV10": {"on_each_member's_sign": {"agree": 4, "disagree": 0}, "on_each_pair's_order": {"agree": 6, "disagree": 0}, "mean_difference": -0.58, "mean_absolute_difference_as_percent_of_the_mean_size": 13.1, "mean_absolute_difference_in_changes_between_members_as_percent_of_their_mean_size": 10.2}, "rev-vdW-DF2 against r²SCAN+rVV10": {"on_each_member's_sign": {"agree": 4, "disagree": 0}, "on_each_pair's_order": {"agree": 6, "disagree": 0}, "mean_difference": -0.977, "mean_absolute_difference_as_percent_of_the_mean_size": 22.0, "mean_absolute_difference_in_changes_between_members_as_percent_of_their_mean_size": 19.7}, "ωB97M-V against r²SCAN+rVV10": {"on_each_member's_sign": {"agree": 4, "disagree": 0}, "on_each_pair's_order": {"agree": 6, "disagree": 0}, "mean_difference": -0.275, "mean_absolute_difference_as_percent_of_the_mean_size": 6.2, "mean_absolute_difference_in_changes_between_members_as_percent_of_their_mean_size": 6.7}, "RPBE against r²SCAN+rVV10": {"on_each_member's_sign": {"agree": 4, "disagree": 0}, "on_each_pair's_order": {"agree": 6, "disagree": 0}, "mean_difference": -2.2, "mean_absolute_difference_as_percent_of_the_mean_size": 49.5, "mean_absolute_difference_in_changes_between_members_as_percent_of_their_mean_size": 58.3}}}, {"quantity": "the energy to take up the last ligand from another reagent, in eV", "methods_and_checks": ["A model of a step in thermal atomic layer etching. Materials and reagents are varied systematically, so this pair needn't be a known or workable etch. Each value is the energy of its equation's right side less the left, so a large positive one is a very unfavourable step. What isn't in square brackets is a gas. Each gas is the one written molecule, though some would condense or form dimers, as those of Al and Ga do strongly. Plane-wave PAW DFT, with no zero-point terms. Learned potentials proposed the structures, r²SCAN+rVV10 converged them, and any other method is a single point on those. RPBE has no dispersion term, so can put a state that dispersion binds, as it does a large adsorbed molecule, far too high. This sort missed our check against the temperatures at which chlorosilanes and TiCl₄ begin to etch fluoride powders, which tests only an order. Over 17 cases, the energy of an atom's whole removal from one flat face in r²SCAN+rVV10 put 28 of 38 like pairs (74%) in the measured order, where the mark was 75% and chance gives 50%. Those cases rest on seven slabs, and no other ligand or sort of surface was tested. With two or more ligands on the atom, one search alone can miss a far lower form. "], "members": [{"member": "GaF₃(01-12) at its fivefold site", "note": "[surface] + Al(CH₃)₃ → [Ga with 1 CH₃] + AlF(CH₃)₂. By a learned potential, the surface with 1 CH₃ on its Ga atom and 1 F fewer is metastable by about 0.9 eV.", "r²SCAN+rVV10": -0.59, "HSE06-D3(BJ)": -0.5, "rev-vdW-DF2": -0.71, "RPBE": -0.38, "ωB97M-V": -0.63}, {"member": "GaF₃(01-12) at its sixfold site", "note": "[surface] + Al(CH₃)₃ → [Ga with 1 CH₃] + AlF(CH₃)₂. By a learned potential, the surface with 1 CH₃ on its Ga atom and 1 F fewer is metastable by about 0.5 eV.", "r²SCAN+rVV10": -1.29, "HSE06-D3(BJ)": -1.3, "rev-vdW-DF2": -1.43, "RPBE": -1.27, "ωB97M-V": -1.34}, {"member": "GaF₃(01-12) with one added GaF₃ unit", "note": "[surface] + Al(CH₃)₃ → [Ga with 1 CH₃] + AlF(CH₃)₂.", "r²SCAN+rVV10": -1.61, "HSE06-D3(BJ)": -1.64, "rev-vdW-DF2": -1.74, "RPBE": -1.69, "ωB97M-V": -1.67}, {"member": "amorphous GaF₃", "note": "[surface] + Al(CH₃)₃ → [Ga with 1 CH₃] + AlF(CH₃)₂. Its own record lists a doubt.", "r²SCAN+rVV10": -1.74, "HSE06-D3(BJ)": -1.75, "rev-vdW-DF2": -1.84, "RPBE": -1.75, "ωB97M-V": -1.79}], "agreement": {"margin": 0.03, "all methods but RPBE": {"on_each_member's_sign": {"agree": 4, "disagree": 0}, "on_each_pair's_order": {"agree": 6, "disagree": 0}}, "all methods": {"on_each_member's_sign": {"agree": 4, "disagree": 0}, "on_each_pair's_order": {"agree": 6, "disagree": 0}}, "HSE06-D3(BJ) against r²SCAN+rVV10": {"on_each_member's_sign": {"agree": 4, "disagree": 0}, "on_each_pair's_order": {"agree": 6, "disagree": 0}, "mean_difference": 0.01, "mean_absolute_difference_as_percent_of_the_mean_size": 2.7, "mean_absolute_difference_in_changes_between_members_as_percent_of_their_mean_size": 9.5}, "rev-vdW-DF2 against r²SCAN+rVV10": {"on_each_member's_sign": {"agree": 4, "disagree": 0}, "on_each_pair's_order": {"agree": 6, "disagree": 0}, "mean_difference": -0.122, "mean_absolute_difference_as_percent_of_the_mean_size": 9.4, "mean_absolute_difference_in_changes_between_members_as_percent_of_their_mean_size": 3.4}, "ωB97M-V against r²SCAN+rVV10": {"on_each_member's_sign": {"agree": 4, "disagree": 0}, "on_each_pair's_order": {"agree": 6, "disagree": 0}, "mean_difference": -0.05, "mean_absolute_difference_as_percent_of_the_mean_size": 3.8, "mean_absolute_difference_in_changes_between_members_as_percent_of_their_mean_size": 1.6}, "RPBE against r²SCAN+rVV10": {"on_each_member's_sign": {"agree": 4, "disagree": 0}, "on_each_pair's_order": {"agree": 6, "disagree": 0}, "mean_difference": 0.035, "mean_absolute_difference_as_percent_of_the_mean_size": 6.1, "mean_absolute_difference_in_changes_between_members_as_percent_of_their_mean_size": 23.9}}}, {"quantity": "the energy of the whole removal from this site by that reagent, in eV", "methods_and_checks": ["A model of a step in thermal atomic layer etching. Materials and reagents are varied systematically, so this pair needn't be a known or workable etch. Each value is the energy of its equation's right side less the left, so a large positive one is a very unfavourable step. What isn't in square brackets is a gas. Each gas is the one written molecule, though some would condense or form dimers, as those of Al and Ga do strongly. Plane-wave PAW DFT, with no zero-point terms. Learned potentials proposed the structures, r²SCAN+rVV10 converged them, and any other method is a single point on those. RPBE has no dispersion term, so can put a state that dispersion binds, as it does a large adsorbed molecule, far too high. This sort missed our check against the temperatures at which chlorosilanes and TiCl₄ begin to etch fluoride powders, which tests only an order. Over 17 cases, the energy of an atom's whole removal from one flat face in r²SCAN+rVV10 put 28 of 38 like pairs (74%) in the measured order, where the mark was 75% and chance gives 50%. Those cases rest on seven slabs, and no other ligand or sort of surface was tested. With two or more ligands on the atom, one search alone can miss a far lower form. "], "members": [{"member": "GaF₃(01-12) at its fivefold site", "note": "[surface] + Al(CH₃)₃ → [vacancy] + GaF₂(CH₃) + AlF(CH₃)₂. In r²SCAN+rVV10 the vacancy can heal by 1.1 eV.", "r²SCAN+rVV10": 3.14, "HSE06-D3(BJ)": 2.65, "rev-vdW-DF2": 2.1, "RPBE": 0.72, "ωB97M-V": 2.91}, {"member": "GaF₃(01-12) at its sixfold site", "note": "[surface] + Al(CH₃)₃ → [vacancy] + GaF₂(CH₃) + AlF(CH₃)₂. In r²SCAN+rVV10 the vacancy can heal by 1.0 eV.", "r²SCAN+rVV10": 3.05, "HSE06-D3(BJ)": 2.52, "rev-vdW-DF2": 1.99, "RPBE": 0.49, "ωB97M-V": 2.75}, {"member": "GaF₃(01-12) with one added GaF₃ unit", "note": "[surface] + Al(CH₃)₃ → [vacancy] + GaF₂(CH₃) + AlF(CH₃)₂.", "r²SCAN+rVV10": 1.38, "HSE06-D3(BJ)": 0.9, "rev-vdW-DF2": 0.52, "RPBE": -0.62, "ωB97M-V": 1.17}, {"member": "amorphous GaF₃", "note": "[surface] + Al(CH₃)₃ → [vacancy] + GaF₂(CH₃) + AlF(CH₃)₂. In r²SCAN+rVV10 the vacancy can heal by 0.1 eV. Its own record lists a doubt.", "r²SCAN+rVV10": 1.49, "HSE06-D3(BJ)": 1.19, "rev-vdW-DF2": 0.82, "RPBE": 0.12, "ωB97M-V": 1.35}], "agreement": {"margin": 0.03, "all methods but RPBE": {"on_each_member's_sign": {"agree": 4, "disagree": 0}, "on_each_pair's_order": {"agree": 6, "disagree": 0}}, "all methods": {"on_each_member's_sign": {"agree": 3, "disagree": 1}, "on_each_pair's_order": {"agree": 6, "disagree": 0}}, "HSE06-D3(BJ) against r²SCAN+rVV10": {"on_each_member's_sign": {"agree": 4, "disagree": 0}, "on_each_pair's_order": {"agree": 6, "disagree": 0}, "mean_difference": -0.45, "mean_absolute_difference_as_percent_of_the_mean_size": 19.9, "mean_absolute_difference_in_changes_between_members_as_percent_of_their_mean_size": 10.2}, "rev-vdW-DF2 against r²SCAN+rVV10": {"on_each_member's_sign": {"agree": 4, "disagree": 0}, "on_each_pair's_order": {"agree": 6, "disagree": 0}, "mean_difference": -0.907, "mean_absolute_difference_as_percent_of_the_mean_size": 40.1, "mean_absolute_difference_in_changes_between_members_as_percent_of_their_mean_size": 19.7}, "ωB97M-V against r²SCAN+rVV10": {"on_each_member's_sign": {"agree": 4, "disagree": 0}, "on_each_pair's_order": {"agree": 6, "disagree": 0}, "mean_difference": -0.22, "mean_absolute_difference_as_percent_of_the_mean_size": 9.7, "mean_absolute_difference_in_changes_between_members_as_percent_of_their_mean_size": 7.3}, "RPBE against r²SCAN+rVV10": {"on_each_member's_sign": {"agree": 3, "disagree": 1}, "on_each_pair's_order": {"agree": 6, "disagree": 0}, "mean_difference": -2.09, "mean_absolute_difference_as_percent_of_the_mean_size": 92.2, "mean_absolute_difference_in_changes_between_members_as_percent_of_their_mean_size": 58.3}}}]}